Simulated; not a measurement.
{"formula": "LiNiPa2S5", "space_group": "Cmc2_1", "property": "magnetic ground state among collinear orders", "method": {"name": "r²SCAN", "program": "dft", "known_error": "On compounds of Ce, Yb and the actinides in our tests, it told rightly whether a magnet has a net moment or is an antiferromagnet in 29 of 41, and gave moments to 30 of 43 that have no magnetic order. Its competing phases and elements may have used any of our builds. Put on one zero, their energies agreed within 0.13 meV per atom in nine of ten, but about one magnetic run in fifty ended in another state."}, "notes": ["The moments are spins alone, and a site's is that within a sphere whose radius is about 0.4 of its atom's shortest bond.", "A label such as Pa1 counts that element's sites, in the structure's order.", "The values with spin–orbit coupling rest on a further run, with no atom moved and the spins started along c. All the others leave it out.", "The polarisation is averaged over about 0.1 eV.", "Moments that are too large can reverse the polarisation's sign, as they do in iron.", "Few compounds of Pa have been made, so a missing competing phase is likelier than usual.", "A partly filled 5f shell has several states in r²SCAN, and a calculation can end in one that is up to 0.1 eV per atom above the lowest, with another gap and another ranking of the magnetic orders.", "The moments on protactinium are the spins alone, without the orbital moment, which opposes the spin and is usually as large or larger. The real moments on protactinium, and their order, may be quite different, or they may vanish.", "In our tests r²SCAN made most magnetic metals' net moments too large, a few by over half. A weak moment can be several times too large, and even a large one may not be real."], "caution": "Some of these results are doubtful; see the notes after them.", "structure": {"cell": {"a": 3.729, "b": 15.636, "c": 11.361}, "sites": [["Li", "4a", 0, 0.1712, 0], ["Ni", "4a", 0, 0.4534, 0.3803], ["Pa", "4a", 0, 0.1202, 0.3146], ["Pa", "4a", 0, 0.1233, 0.6686], ["S", "4a", 0, 0.0085, 0.9739], ["S", "4a", 0, 0.3044, 0.6595], ["S", "4a", 0, 0.3153, 0.328], ["S", "4a", 0, 0.3325, 0.9911], ["S", "4a", 0, 0.4944, 0.7064]], "relaxed_in": "r²SCAN", "starting_structure": "a calculated one from the Alexandria database"}, "values": {"magnetic_order": "ferromagnetic", "kind_of_order_is_decided_in_this_method": true, "net_moment_μB_per_formula_unit": 1.24, "magnetisation_T": 0.087, "site_moments_μB": {"Ni": [-0.06, -0.13], "Pa1": 0.63, "Pa2": [0.63, 0.29], "S5": -0.03}, "spin_polarisation_at_fermi_level_percent": 62, "with_spin_orbit": {"sizes_of_spin_moments_μB": {"Pa": {"from": 0.25, "to": 0.56}}, "net_spin_moment_μB_per_formula_unit": 1.18}, "without_it_on_the_same_k_points": {"sizes_of_spin_moments_μB": {"Pa": {"from": 0.28, "to": 0.64}}, "net_spin_moment_μB_per_formula_unit": 1.3}, "list_of_orders": [{"order": "parallel spins", "energy_meV_per_magnetic_atom": -0.1}, {"order": "spins opposed in none of the Pa1–Pa2 pairs at 4.01 Å, all at 4.74 Å, none at 5.49 Å, none of the Pa1–Pa1 pairs at 6.77 Å and all at 7.21 Å", "energy_meV_per_magnetic_atom": 0.0}, {"order": "spins opposed in all of the Pa1–Pa2 pairs at 4.01 Å, none at 4.74 Å, all at 5.49 Å, all of the Pa1–Pa1 pairs at 6.77 Å and all at 7.21 Å (0.2 to 0.6 μB on only 3/4 of the Pa)", "energy_meV_per_magnetic_atom": 3.8}]}, "ground_state": {"method": "r²SCAN", "program": "dft", "energy_above_hull_meV_per_atom": 42}, "notes_on_the_results": {"notes": ["By their coarse meshes of k-points, the list's energies can be several meV off.", "The pairs that S bridges at over 140° are Pa–S–Pa at 5.49 Å (151°) and 5.58 Å (163°).", "This is the lowest state found from 15 collinear starts. The list's distances and energies, per magnetic atom, are from rougher runs with fewer k-points, on the structure relaxed from parallel spins. With the full k-points, and relaxed only where that promised a gain, the best other state lies 6.4 meV per magnetic atom higher. The list leaves out further states, from +3.8 up. The atoms that count as magnetic here are 3/4 of the Pa.", "In its magnetic order, a distortion shifts atoms by up to 0.03 Å, which is averaged out in the structure that is given. Before that averaging, half of Pa2 has 8 S at 2.78 to 3.05 Å and half has 8 S at 2.76 to 3.00 Å; half of Pa1 has 8 S at 2.70 to 3.07 Å and half has 8 S at 2.71 to 3.04 Å.", "r²SCAN puts the filled 5f levels of protactinium too high and the empty ones too low, which can close a gap, and then makes its magnetic order and spin polarisation unreliable.", "Spin–orbit coupling takes the ground state's density of states at the Fermi level from 0.47 to 0.61 per eV per atom."]}}